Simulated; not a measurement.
{"formula": "K4Zn2SnGe", "space_group": "Amm2", "property": "orbital make-up of the electronic states", "method": {"name": "r²SCAN, with Löwdin's projections of the states", "program": "our DFT code", "known_error": "In our tests on 61 crystals, our DFT code and VASP agreed within 0.05 eV on a centre and 1 point on a share nine times in ten, but another choice of orbitals often changes a share by 10 to 60% of itself, and typically moves a centre by 0.1 eV, or by 0.3 for an early metal's d and 0.7 for a metal's p."}, "notes": ["Our DFT code projects the states on free atoms' orbitals, made orthogonal by Löwdin's method, and our own script averages over energy, so counts and shares are approximate.", "A shell's centre is the mean energy of the middle 80% of its filled states, over all its element's atoms, and its marks are the means around their 10% and 90% points. Its count includes its share of the bonds, so a formally empty shell has one too.", "In our tests against measurement (in arXiv:1505.05245 and arXiv:2007.11150), r²SCAN put the d states of Zn and Cd 1.6 to 3.2 eV too high.", "Energies are from the valence-band top, and states are counted down to −17 eV. A shell may have gaps between its marks, so its centre is a mean and needn't be a level. Weight in a distant band can pull a mark far out, and the centre too.", "The shares of the highest filled and the lowest empty state are means over any states that are degenerate with them. Those within 0.3 eV can differ, since a flatter band nearby can outweigh that state.", "These states are calculated without spin–orbit coupling, which would split Sn 5p."], "caution": "Some of these results are doubtful; see the notes after them.", "structure": {"cell": {"a": 6.26, "b": 10.671, "c": 7.973}, "sites": [["K", "4d", 0, 0.1641, 0], ["K", "4e", 0.5, 0.173, 0.2935], ["Zn", "4c", 0.2693, 0, 0.6645], ["Sn", "2a", 0, 0, 0.418], ["Ge", "2b", 0.5, 0, 0.9038]], "relaxed_in": "r²SCAN", "starting_structure": "a calculated one from the Open Quantum Materials Database"}, "values": {"filled_shells": {"K 3p": {"electrons_per_atom": 6.0, "centre_eV": -15.35, "lower_mark_eV": -15.5, "upper_mark_eV": -15.2}, "Zn 3d": {"electrons_per_atom": 10.0, "centre_eV": -7.19, "lower_mark_eV": -7.5, "upper_mark_eV": -6.9}, "Sn 5s": {"electrons_per_atom": 1.7, "centre_eV": -6.62, "lower_mark_eV": -7.9, "upper_mark_eV": -3.1}, "Sn 5p": {"electrons_per_atom": 4.1, "centre_eV": -1.22, "lower_mark_eV": -3.4, "upper_mark_eV": -0.4}, "Ge 4s": {"electrons_per_atom": 1.7, "centre_eV": -7.66, "lower_mark_eV": -8.9, "upper_mark_eV": -3.5}, "Ge 4p": {"electrons_per_atom": 4.0, "centre_eV": -1.35, "lower_mark_eV": -3.6, "upper_mark_eV": -0.4}}, "shares_within_0.3_eV_of_the_valence_band_top_percent": {"Sn 5p": 44, "Ge 4p": 40, "Zn 3d": 1, "the rest": 15}, "shares_within_0.3_eV_of_the_conduction_band_bottom_percent": {"Ge 4p": 13, "Sn 5p": 5, "the rest": 81}, "shares_of_the_highest_filled_state_percent": {"Ge 4p": 46, "Sn 5p": 44, "Zn 3d": 1, "the rest": 9}, "shares_of_the_lowest_empty_state_percent": {"Ge 4p": 15, "Sn 5p": 5, "Sn 5s": 1, "the rest": 78}}, "ground_state": {"method": "r²SCAN", "program": "our DFT code", "energy_above_hull_meV_per_atom": 0, "magnetic_order": "none"}, "notes_on_the_results": {"notes": ["The highest energy at which K 3p holds most of the states is −15.19 eV, and the next band begins 6.20 eV above that.", "The rest of the states lies in shells that aren't named, such as most elements' outer s, or in no orbital, as between the atoms. At the conduction-band bottom it is so large that the named shells are a poor description. Most metals' empty p shells aren't projected on, so their neighbours' counts and shares take in part of that weight.", "The remaining notes are on the crystal's structure and ground state.", "In r²SCAN, a gap as narrow as this crystal's is often half the real one, or less."]}, "run_times": {"this_property": ["Our DFT code, r²SCAN single point with density of states (8 atoms, 5×5×5 k-mesh, 9×9×9 k-mesh for the density of states): 36 s on 16 vCPUs (Intel Xeon)."]}}